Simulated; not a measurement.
{"fragment": "NO", "formula": "NO", "face": "Ir(211)", "about": "Part of a network of reactions for the thermal atomic layer deposition of Ir on itself. The slab was cut from the crystal at rev-vdW-DF2's lattice (a = 3.859 Å), and is 8.5 Å thick, with its lowest 50% of atoms held. It has (111) terraces three atoms wide, between (100) steps. In rev-vdW-DF2's tests of this slab with Cl, CO and an adatom, a finer k-mesh than the energies' moved an energy of adsorption by up to 0.008 eV (0.4%), a wider cell (where the site was the same) by 0.009 eV (0.5%), and more held layers by 0.02 eV (1.2%), where the percentages are of those energies' mean size.", "method": "Plane-wave PAW DFT. rev-vdW-DF2 made the structures and vibrations, from starts that learned potentials proposed, and r²SCAN+rVV10, optB88-vdW and RPBE are single points on those structures. optB88-vdW is close kin to rev-vdW-DF2, so their agreement shows little, and RPBE has no dispersion, so it binds large fragments too weakly. A star marks what is adsorbed. Each fragment is alone in its cell on a clean face, where a film that grows is crowded and rough. Energies are electronic, with no zero-point energy unless they say so. The slab is Ir72, with its lowest 36 atoms held, in a cell of 1.09 nm² by 25 Å, with a dipole correction. Its k-mesh is 2×2 shifted for structures and 3×3 shifted for energies, which are extrapolated from a Gaussian smearing of 0.2 eV. Each energy had a search for lower electronic states. rev-vdW-DF2's also tested for a magnet, and the other methods have spin only where it found one. Free molecules and solids were relaxed in rev-vdW-DF2 too, in cells and meshes of their own, and each method has one cutoff for them and the slab. Atoms count as bonded within 1.22 times the sum of their covalent radii plus 0.1 Å, and hollows of different stacking aren't told apart. Wavenumbers are with the slab held still, so by the reduced mass the stretch of a bond to one of its atoms is too low, by up to about half where that atom is much the lighter.", "search": "The learned potential PET-MAD relaxed 40 starts, which were made by docking it at random sites. It then tried 16 changes to the lowest. Another learned potential relaxed 48 more starts. DFT relaxed 3 of the proposed structures.", "known_errors": ["Against 9 binding energies of H, O and small molecules on Ru, Rh and Ir, derived from measurements, the mean absolute error was 0.33 eV (29% of the mean size) in rev-vdW-DF2, 0.49 (43%) in r²SCAN+rVV10, 0.33 (29%) in optB88-vdW and 0.29 (25%) in RPBE. In rev-vdW-DF2, all of them were too strong. RPBE's error is mostly that of NH₃ and two alkanes, which it binds too weakly or not at all. In rev-vdW-DF2, 7 differences between them of over 0.2 eV (0.61 on average) were 25% off, and 100% had the right sign. So rev-vdW-DF2 missed our pass mark (0.2 eV and 25%, with differences under 50% off and 85% right in sign). Trends between faces are barely tested. No measured case had a halogen, a precursor or a large ligand, or was on Mo or a compound.", "A random 75 early fragments were searched again, about three times as hard and from another seed. In rev-vdW-DF2 that found a state over 0.1 eV lower (3% of a mean formation energy) in 6 of them, by at most 0.8 eV. The larger ones among them had had about 50 to 65 starts on PET-MAD, where later ones have 112."], "adsorption_energy_eV": {"reaction": "NO(g) → NO*", "unpaired_electrons_in_the_gas": 1, "rev-vdW-DF2": -2.93, "r²SCAN+rVV10": -3.02, "optB88-vdW": -2.85, "RPBE": -2.52, "range": "0.50 eV, 18% of their mean size (0.17 eV without RPBE)", "signs": "agree"}, "formation_energy_eV": {"reaction": "NH3(g) + H2O(g) → NO* + 2.5 H2(g)", "rev-vdW-DF2": 1.28, "r²SCAN+rVV10": 1.44, "optB88-vdW": 1.25, "RPBE": 1.58, "range": "0.33 eV, 24% of their mean size (0.19 eV without RPBE)", "signs": "agree"}, "desorption": {"about": "Whole, by detailed balance with an ideal gas, assuming that every collision sticks with no barrier, on 15 sites a nm². It may react sooner. The adsorbate's atoms vibrate harmonically on a rigid slab, with imaginary modes and those under 50 cm⁻¹ raised to that, which understates the entropy of what is loosely bound.", "°C": [200, 300, 400], "rev-vdW-DF2_zero_point_change_on_adsorbing_eV": 0.08, "free_energy_of_adsorption_at_10_Pa_eV": {"rev-vdW-DF2": [-1.74, -1.5, -1.27], "r²SCAN+rVV10": [-1.83, -1.59, -1.36], "optB88-vdW": [-1.65, -1.42, -1.19], "RPBE": [-1.33, -1.09, -0.86]}, "log10_rate_constant_per_s": {"rev-vdW-DF2": [-14.3, -9.1, -5.4], "r²SCAN+rVV10": [-15.3, -9.9, -6.1], "optB88-vdW": [-13.4, -8.3, -4.8], "RPBE": [-10.0, -5.5, -2.3], "range": [5.3, 4.4, 3.8], "range_without_RPBE": [1.9, 1.6, 1.3]}}, "in_rev-vdW-DF2": {"bonded": "N to 1 Ir", "bonds_to_the_slab_Å": {"N1–Ir(s)": [1.77]}, "own_bonds_Å": {"N1–O2": 1.17}, "bader_charge_e": -0.27, "bader_charges_e": {"N1": 0.07, "O2": -0.34}, "work_function_eV": {"clean": 5.53, "with_it": 5.45}, "d_band_centre_of_the_bonded_atoms_when_clean_eV": -1.9, "largest_move_of_a_slab_atom_Å": 0.15, "wavenumbers_cm-1": "47 60 355 383 530 1799", "poses_and_their_eV_above_it_on_the_structures_mesh": [["N to 1 Ir", 0.0], ["N to 2 Ir", 0.01], ["N to 1 Ir; O to 1 Ir", 0.39]], "structure_Å": "N1 0.00 0.00 1.88; O2 0.17 0.21 3.02; Ir(s) -0.19 -0.24 0.14"}, "run_times": ["a search for a fragment's poses with the learned potential PET-MAD (74 atoms): 153 s on 16 vCPUs (AMD EPYC).", "relaxations with a learned potential, and not DFT (74 atoms): 6 s on one shared H100.", "rev-vdW-DF2 relaxation of a slab, 4 runs (72 to 74 atoms): 37 to 289 s each on 16 vCPUs (AMD EPYC, Intel Xeon).", "rev-vdW-DF2 single point on a slab, with a search for lower electronic states, 4 runs (72 to 74 atoms): 23 to 651 s each on 16 vCPUs (AMD EPYC, Intel Xeon).", "r²SCAN+rVV10 single point on a slab, with a search for lower electronic states, 2 runs (72 to 74 atoms): 120 to 192 s each on 16 vCPUs (AMD EPYC).", "optB88-vdW single point on a slab, with a search for lower electronic states, 2 runs (72 to 74 atoms): 48 to 54 s each on 16 vCPUs (AMD EPYC).", "RPBE single point on a slab, with a search for lower electronic states, 2 runs (72 to 74 atoms): 37 to 148 s each on 16 vCPUs (AMD EPYC, Intel Xeon).", "rev-vdW-DF2 force constants of an adsorbate by finite differences in the DFT code (74 atoms): 304 s on 16 vCPUs (Intel Xeon)."]}